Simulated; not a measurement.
{"formula": "YCu3O4", "space_group": "Pm-3n", "property": "relaxed structure and formation energy", "method": {"name": "r²SCAN+U (U = 3 eV on Cu)", "program": "dft", "known_error": "On oxides, oxysalts and halides of mono- and divalent Cu in our tests, each left out of the fit of its elements' energies, it missed measured formation enthalpies by 0.02 eV per atom on average. Its competing phases and elements may have used one too. Put on one zero, their energies agreed within 0.13 meV per atom in nine of ten, but about one magnetic run in fifty ended in another state."}, "notes": ["A learned potential took the relaxation's first steps, and DFT finished it. No distortion of lower symmetry was looked for, except any that an order of spins or orbitals brings, so the crystal may be unstable against one.", "The hull is built from a list of measured and predicted phases of these elements, in the same method. Most of those were relaxed by a learned potential and then loosely by DFT, which in a few left the potential's cell as it was.", "The energies of the metals with a U, and of O₂, F₂ and Cl₂, each have a shift that is fitted to measured formation enthalpies.", "The states at the Fermi level are averaged over about 0.1 eV.", "The formation energy is relative to hcp Y (ferromagnetic in r²SCAN, unlike the real metal; the moments lower it by about 40 meV per atom), Cu's fitted energy and O₂'s fitted energy.", "Our list of phases has no other structure of this formula, so none was compared.", "r²SCAN+U can choose the wrong magnetic order, or give one to a crystal that really has none."], "caution": "Some of these results are doubtful; see the notes after them.", "structure": {"cell": {"a": 5.611}, "sites": [["Y", "2a", 0, 0, 0], ["Cu", "6c", 0.25, 0, 0.5], ["O", "8e", 0.25, 0.25, 0.25]], "relaxed_in": "r²SCAN+U (U = 3 eV on Cu)", "before_relaxation": {"source": "a calculated one from the Alexandria database", "space_group": "Pm-3n", "cell": {"a": 5.648}, "sites": [["Y", "2a", 0, 0, 0], ["Cu", "6c", 0.25, 0, 0.5], ["O", "8e", 0.25, 0.25, 0.25]]}}, "values": {"formation_energy_eV_per_atom": -1.663, "energy_above_hull_meV_per_atom": 89, "band_gap_eV": 0.0, "states_at_fermi_level_per_eV_per_atom": 0.22, "unenhanced_sommerfeld_coefficient_mJ_per_K2_per_mol_of_atoms": 0.52, "density_g_per_cm3": 6.46, "volume_Å3_per_atom": 11.04, "magnetic_order": "ferromagnetic", "kind_of_order_is_decided_in_this_method": false, "net_moment_μB_per_formula_unit": 2.0, "dimensions_of_bonding": 3, "is_polar": false, "nearest_neighbours_Å": {"Cu–O": 1.98, "Y–O": 2.43}, "neighbours": {"Y": "8 O at 2.43 Å [YO₈ cube]", "Cu": "4 O at 1.98 Å and 2 Cu at 2.81 Å [CuO₄ square]", "O": "3 Cu at 1.98 Å and 2 Y at 2.43 Å"}, "shortest_distances_of_other_pairs_Å": {"Y–Cu": 3.14}, "lowest_mixture_of_other_formulas": [{"formula": "CuO", "space_group": "C2/c", "share_of_atoms": 0.5, "formation_energy_eV_per_atom": -0.813, "structure_is_from": "the Materials Project"}, {"formula": "Y2O3", "space_group": "Ia-3", "share_of_atoms": 0.312, "formation_energy_eV_per_atom": -3.96, "structure_is_from": "the Materials Project"}, {"formula": "Cu2O", "space_group": "Pn-3m", "share_of_atoms": 0.188, "formation_energy_eV_per_atom": -0.575, "structure_is_from": "the Materials Project"}], "energy_above_that_mixture_meV_per_atom": 89}, "notes_on_the_results": {"notes": ["The relaxed crystal is itself among the listed phases, one from Alexandria.", "The magnetic order is undecided, since the lowest states are too close to rank with confidence.", "Occupations of the d shells' natural orbitals, out of 1 for each spin, with U = 3 eV on Cu: Cu, majority 1.00 × 3, 0.99, 0.97 and minority 0.99 × 3, 0.96, 0.62.", "The electrons with a U may settle in several states, and this is the lowest that a search found in this cell.", "Its electrons could fill whole bands, but these overlap the next by at least 1.04 eV.", "The crystal comes out as a metal with its U, which suits insulators: a U favours moments, and an order of charges or orbitals that would open a gap can be missed."]}, "run_times": {"relaxation_and_ground_state": ["The learned potential PET-MAD, first guess at the structure, which DFT may not use (16 atoms): 19 s on 4 vCPUs (AMD EPYC).", "r²SCAN+U single point, 9 runs (16 atoms): from 7 s (54 k-points, spin-polarised) to 43 s (256 k-points, spin-polarised, light settings) on 4 vCPUs, summing to 2.4 min.", "r²SCAN+U single point, 10 runs (spin-polarised): from 15 s (16 atoms, 256 k-points, light settings) to 79 s (32 atoms, 250 k-points) on 16 vCPUs (AMD EPYC), summing to 4.9 min.", "r²SCAN+U search for the lowest filling of the orbitals, 2 runs (16 atoms, 3×3×3 k-mesh, spin-polarised, light settings): 5 to 17 s each on 4 vCPUs.", "r²SCAN+U relaxation (16 atoms, 256 k-points, spin-polarised, 5 steps): 17 s on 4 vCPUs (AMD EPYC 9R45).", "r²SCAN+U relaxation, 2 runs (spin-polarised, 5 steps): 31 s (16 atoms, 256 k-points) and 89 s (32 atoms, 175 k-points) on 16 vCPUs (AMD EPYC).", "r²SCAN+U single point with band energies, 2 runs (16 atoms, 500 k-points, spin-polarised): 14 s (bands at 2 k-points) and 23 s (bands at 68 k-points) on 4 vCPUs (Intel Xeon 6975P-C).", "Together these used 2.1 vCPU-hours."]}}